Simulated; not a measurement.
{"fragment": "cyclo[C(C(C)(CH3))CHCHC(CH2)CHCH]", "formula": "C10H9", "face": "Ru(0001)", "about": "Part of a network of reactions for the thermal atomic layer deposition of Ru on itself. The slab was cut from the crystal at rev-vdW-DF2's lattice (a = 2.711, c = 4.276 Å), and is 6.4 Å thick, with its lowest 50% of atoms held. In rev-vdW-DF2's tests of this slab with Cl, CO and an adatom, a finer k-mesh than the energies' moved an energy of adsorption by up to 0.01 eV (0.5%), a wider cell (where the site was the same) by 0.01 eV (0.6%), and more held layers by 0.07 eV (3.3%), where the percentages are of those energies' mean size.", "method": "Plane-wave PAW DFT. rev-vdW-DF2 made the structures and vibrations, from starts that learned potentials proposed, and r²SCAN+rVV10, optB88-vdW and RPBE are single points on those structures. optB88-vdW is close kin to rev-vdW-DF2, so their agreement shows little, and RPBE has no dispersion, so it binds large fragments too weakly. A star marks what is adsorbed. Each fragment is alone in its cell on a clean face, where a film that grows is crowded and rough. Energies are electronic, with no zero-point energy unless they say so. The slab is Ru100, with its lowest 50 atoms held, in a cell of 1.59 nm² by 22.5 Å, with a dipole correction. Its k-mesh is 2×2 shifted for structures and 3×3 shifted for energies, which are extrapolated from a Gaussian smearing of 0.2 eV. Each energy had a search for lower electronic states. rev-vdW-DF2's also tested for a magnet, and the other methods have spin only where it found one. Free molecules and solids were relaxed in rev-vdW-DF2 too, in cells and meshes of their own, and each method has one cutoff for them and the slab. Atoms count as bonded within 1.22 times the sum of their covalent radii plus 0.1 Å, and hollows of different stacking aren't told apart. Wavenumbers are with the slab held still, so by the reduced mass the stretch of a bond to one of its atoms is too low, by up to about half where that atom is much the lighter.", "search": "The learned potential PET-MAD relaxed 112 starts, which were made by docking it at random sites. It then tried 96 changes to the lowest. Another learned potential relaxed 144 more starts. DFT relaxed 2 of the proposed structures.", "known_errors": ["Against 9 binding energies of H, O and small molecules on Ru, Rh and Ir, derived from measurements, the mean absolute error was 0.33 eV (29% of the mean size) in rev-vdW-DF2, 0.49 (43%) in r²SCAN+rVV10, 0.33 (29%) in optB88-vdW and 0.29 (25%) in RPBE. In rev-vdW-DF2, all of them were too strong. RPBE's error is mostly that of NH₃ and two alkanes, which it binds too weakly or not at all. In rev-vdW-DF2, 7 differences between them of over 0.2 eV (0.61 on average) were 25% off, and 100% had the right sign. So rev-vdW-DF2 missed our pass mark (0.2 eV and 25%, with differences under 50% off and 85% right in sign). Trends between faces are barely tested. No measured case had a halogen, a precursor or a large ligand, or was on Mo or a compound.", "A random 75 early fragments were searched again, about three times as hard and from another seed. In rev-vdW-DF2 that found a state over 0.1 eV lower (3% of a mean formation energy) in 6 of them, by at most 0.8 eV. The larger ones among them had had about 50 to 65 starts on PET-MAD, where later ones have 112."], "first_starts_that_became_something_else_on_PET-MAD": {"cyclo[C(C(C)(CH3))CHCC(CH2)CHCH]* + H*": 3, "cyclo[C(C(C)(CH3))CCHC(CH2)CHCH]* + H*": 3, "CHCHCC(CH3)CCHCHC* + CH2*": 1, "[CH2][C]1[CH][CH][C]2([C][C]2[CH3])[CH][CH]1*": 1, "others": 1}, "formation_energy_eV": {"reaction": "10 CH4(g) → cyclo[C(C(C)(CH3))CHCHC(CH2)CHCH]* + 15.5 H2(g)", "rev-vdW-DF2": 7.07, "r²SCAN+rVV10": 8.03, "optB88-vdW": 7.32, "RPBE": 10.99, "range": "3.92 eV, 47% of their mean size (0.96 eV without RPBE)", "signs": "agree"}, "in_rev-vdW-DF2": {"bonded": "C to 3 Ru; C to 1 Ru (×8)", "bonds_to_the_slab_Å": {"C1–Ru(s)": [2.0, 2.03, 2.09], "C2–Ru(s)": [2.17], "C7–Ru(s)": [2.41], "C8–Ru(s)": [2.24], "C10–Ru(s)": [2.28], "C12–Ru(s)": [2.2], "C13–Ru(s)": [2.24], "C16–Ru(s)": [2.33], "C18–Ru(s)": [2.17]}, "own_bonds_Å": {"C1–C2": 1.45, "C2–C3": 1.51, "C2–C7": 1.46, "C7–C8": 1.46, "C8–C10": 1.42, "C10–C12": 1.46, "C12–C13": 1.43, "C12–C16": 1.46, "C7–C18": 1.45, "C16–C18": 1.42}, "bader_charge_e": -0.9, "bader_charges_e": {"C1": -0.51, "C2": -0.07, "C3": 0.03, "C7": -0.06, "C8": -0.1, "C10": -0.1, "C12": -0.07, "C13": -0.15, "C16": -0.11, "C18": -0.1}, "work_function_eV": {"clean": 5.29, "with_it": 4.45}, "d_band_centre_of_the_bonded_atoms_when_clean_eV": -1.46, "largest_move_of_a_slab_atom_Å": 0.14, "wavenumbers_cm-1": "86 101 127 157 198 239 290 304 317 342 358 400 446 469 495 537 553 582 591 637 686 709 751 771 797 832 859 897 924 944 954 994 1017 1059 1115 1214 1224 1246 1262 1294 1348 1359 1376 1389 1409 1414 1427 1457 2911 2968 2993 2995 3004 3046 3067 3070 3080", "poses_and_their_eV_above_it_on_the_structures_mesh": [["C to 3 Ru; C to 1 Ru (×8)", 0.0], ["C to 3 Ru; C to 1 Ru (×8)", 0.17]], "structure_Å": "C1 0.00 0.00 1.29; C2 0.07 1.16 2.15; C3 1.24 1.44 3.06; H4 1.01 1.07 4.08; H5 1.47 2.51 3.13; H6 2.14 0.91 2.70; C7 -1.11 2.02 2.15; C8 -1.02 3.48 2.26; H9 -0.09 3.91 2.63; C10 -2.19 4.29 2.23; H11 -2.12 5.32 2.58; C12 -3.52 3.69 2.16; C13 -4.71 4.49 2.20; H14 -4.62 5.54 2.52; H15 -5.64 4.01 2.52; C16 -3.60 2.24 2.14; H17 -4.56 1.79 2.43; C18 -2.44 1.43 2.19; H19 -2.52 0.39 2.54; Ru(s) -1.44 -0.76 0.08; Ru(s) 1.41 -0.75 0.08; Ru(s) 0.01 1.68 0.04; Ru(s) -1.34 4.06 0.12; Ru(s) -4.14 4.04 0.08; Ru(s) -2.79 1.61 0.05"}, "run_times": ["a search for a fragment's poses with the learned potential PET-MAD (119 atoms): 949 s on 16 vCPUs (AMD EPYC).", "relaxations with a learned potential, and not DFT (119 atoms): 18 s on one shared H100.", "rev-vdW-DF2 relaxation of a slab, 3 runs (100 to 119 atoms): 82 to 292 s each on 16 vCPUs (AMD EPYC).", "rev-vdW-DF2 single point on a slab, with a search for lower electronic states, 3 runs (100 to 119 atoms): 38 to 1,041 s each on 16 vCPUs (AMD EPYC).", "r²SCAN+rVV10 single point on a slab, with a search for lower electronic states, 2 runs (100 to 119 atoms): 295 to 419 s each on 16 vCPUs (AMD EPYC).", "optB88-vdW single point on a slab, with a search for lower electronic states, 2 runs (100 to 119 atoms): 97 to 129 s each on 16 vCPUs (AMD EPYC).", "RPBE single point on a slab, with a search for lower electronic states, 2 runs (100 to 119 atoms): 71 to 121 s each on 16 vCPUs (AMD EPYC).", "rev-vdW-DF2 force constants of an adsorbate by finite differences in the DFT code, 4 runs (119 atoms): 930 to 1,397 s each on 16 vCPUs (AMD EPYC)."]}